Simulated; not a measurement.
{"formula": "CsCuPSe3", "space_group": "P2_1/c", "property": "spin–orbit splittings at the band edges", "method": {"name": "r²SCAN with spin–orbit coupling", "program": "dft", "known_error": "In our tests on 11 semiconductors with no atom heavier than tellurium, r²SCAN's split-off energies were typically 5% under the measured ones (in Carrier and Wei, arXiv:cond-mat/0403409), while its gaps are usually too narrow, and its spin splittings have had only one test against measurement (Sakano et al., arXiv:1205.3005)."}, "notes": ["The bands, and so the gap, were made self-consistent with spin–orbit coupling, with no atom moved.", "The crystal has an inversion, which with time reversal keeps every level twofold, so no band's spins are split.", "Coordinates of k are in the reciprocal axes of the conventional cell.", "The remaining notes are on the crystal's structure and ground state.", "r²SCAN+rVV10 puts Cu's and Ag's filled d levels too high, so such a compound's gap is typically 0.6 to 1.1 eV too narrow, and can close."], "values": {"r²SCAN_gap_without_the_coupling_eV": 1.57, "r²SCAN_gap_with_the_coupling_eV": 1.57, "valence_top_at": "Γ", "conduction_bottom_at": "near k = (0.31, 0, 0.27)", "valence_spin_splitting_meV": 0, "valence_spin_splitting_coefficient_α_eV_Å": 0, "conduction_spin_splitting_meV": 0, "conduction_spin_splitting_coefficient_α_eV_Å": 0}, "measured": ["Measured: band gap 2.44 eV (powder, 295 K, diffuse reflectance)."], "structure": {"cell": {"a": 9.89, "b": 13.044, "c": 10.588, "beta": 102.39}, "sites": [["Cs", "4e", 0.1152, 0.1782, 0.1208], ["Cs", "4e", 0.3679, 0.6558, 0.8413], ["Cu", "4e", 0.0447, 0.0496, 0.4052], ["Cu", "4e", 0.4759, 0.5982, 0.4647], ["P", "4e", 0.2173, 0.0381, 0.8335], ["P", "4e", 0.2855, 0.5416, 0.1661], ["Se", "4e", 0.0012, 0.0807, 0.7561], ["Se", "4e", 0.1387, 0.6687, 0.1118], ["Se", "4e", 0.2457, 0.5761, 0.4891], ["Se", "4e", 0.2762, 0.076, 0.5151], ["Se", "4e", 0.348, 0.1757, 0.8783], ["Se", "4e", 0.498, 0.5921, 0.2451]], "relaxed_in": "r²SCAN+rVV10", "starting_structure": "a calculated one from the Materials Project"}, "ground_state": {"method": "r²SCAN+rVV10", "program": "dft", "energy_above_hull_meV_per_atom": 0, "magnetic_order": "none"}, "notes_on_the_results": {"notes": ["Without the coupling, neither edge is a threefold level that lies clear of the other bands, so no split-off energy is given."]}, "run_times": {"this_property": ["r²SCAN single point, 2 runs (48 atoms): 19 s (8 k-points) and 79 s (36 k-points) on 16 vCPUs (Intel Xeon).", "r²SCAN single point with band energies, 2 runs (48 atoms, 8 k-points): 52 s (bands at 24 k-points) and 58 s (bands at 29 k-points) on 16 vCPUs (Intel Xeon).", "r²SCAN+SOC single point with band energies (48 atoms, 8 k-points, with a search for the band edges over many further k-points): 3.2 min on 16 vCPUs (Intel Xeon).", "Together these used 1.8 vCPU-hours."]}}